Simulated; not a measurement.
{"formula": "Mg7NiO8", "space_group": "P4/mmm", "property": "electronic permittivity and Born charges", "method": {"name": "HSE06 perturbation theory, with the ions held, on the structure from r²SCAN+U (U = 2.4 eV on Ni), in its magnetic order", "program": "dft", "known_error": "In our tests of HSE06 on 15 magnetic insulators, beside four in which it gave no value or didn't finish, the electronic permittivity was typically 6% from the measured one, and no crystal's mean error was much over 10%, except in two compounds of Eu, whose values were 20 and 51% too high."}, "notes": ["The indices and the reflectance, at normal incidence, hold well below the gap and above the vibrations, and the polarisability is by Clausius and Mossotti's relation. A single permittivity is a mean over directions, and the single index and the reflectance follow from the mean electronic permittivity. The principal indices are listed lowest first, and the birefringence is their spread.", "Tensors have x along a and y in the plane of a and b, and a Born tensor is that of the atom at its site's listed position, with a row for each direction of the field. An element's sites are numbered in the structure's order.", "The structure's stability wasn't tested in HSE06.", "The remaining notes are on the crystal's structure and ground state.", "In our tests on oxides of divalent Mn or Ni, the gap in r²SCAN with a U was mostly too narrow, by up to 1.8 eV.", "r²SCAN+U can choose the wrong magnetic order, or give one to a crystal that really has none."], "values": {"electronic_permittivity": 3.23, "refractive_index": 1.8, "principal_refractive_indices": [1.781, 1.804, 1.804], "birefringence": 0.024, "reflectance_below_the_gap": 0.081, "electronic_polarisability_Å3_per_formula_unit": 15.1, "electronic_permittivity_tensor": [[3.26, 0, 0], [0, 3.26, 0], [0, 0, 3.17]], "born_charges_e": [{"site": "Mg1", "mean": 2.01, "tensor": [[1.99, 0, 0], [0, 1.99, 0], [0, 0, 2.06]]}, {"site": "Mg2", "mean": 1.99, "tensor": [[2.03, 0, 0], [0, 2.03, 0], [0, 0, 1.93]]}, {"site": "Mg3", "mean": 2.06, "tensor": [[1.99, 0, 0], [0, 1.99, 0], [0, 0, 2.21]]}, {"site": "Mg4", "mean": 2.0, "tensor": [[2.01, 0, 0], [0, 1.99, 0], [0, 0, 2.01]]}, {"site": "Ni", "mean": 1.95, "tensor": [[2.03, 0, 0], [0, 2.03, 0], [0, 0, 1.81]]}, {"site": "O1", "mean": -2.0, "tensor": [[-2.54, 0, 0], [0, -1.79, 0], [0, 0, -1.68]]}, {"site": "O2", "mean": -2.03, "tensor": [[-1.99, 0, 0], [0, -1.99, 0], [0, 0, -2.11]]}, {"site": "O3", "mean": -1.98}, {"site": "O4", "mean": -2.01, "tensor": [[-1.89, 0, 0], [0, -1.89, 0], [0, 0, -2.24]]}]}, "structure": {"cell": {"a": 4.203, "c": 8.398}, "sites": [["Mg", "1a", 0, 0, 0], ["Mg", "1b", 0, 0, 0.5], ["Mg", "1c", 0.5, 0.5, 0], ["Mg", "4i", 0, 0.5, 0.2512], ["Ni", "1d", 0.5, 0.5, 0.5], ["O", "2e", 0, 0.5, 0.5], ["O", "2f", 0, 0.5, 0], ["O", "2g", 0, 0, 0.2507], ["O", "2h", 0.5, 0.5, 0.2492]], "relaxed_in": "r²SCAN+U (U = 2.4 eV on Ni)", "starting_structure": "a calculated one, made by putting other elements into a structure from the Materials Project or the Crystallography Open Database and relaxing it with the learned potential PET-OMat"}, "ground_state": {"method": "r²SCAN+U", "program": "dft", "energy_above_hull_meV_per_atom": 1, "magnetic_order": "antiferromagnetic"}, "run_times": {"this_property": ["HSE06 single point (32 atoms, 9 k-points, spin-polarised): 48 s on 16 vCPUs (AMD EPYC).", "HSE06 DFPT permittivity and Born charges with their ground state, 2 runs (32 atoms, spin-polarised): 5.5 min (9 k-points) and 15 min (32 k-points) on 16 vCPUs (AMD EPYC).", "Together these used 5.8 vCPU-hours."]}}